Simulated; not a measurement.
{"formula": "CoGa2O4", "space_group": "Imma", "property": "magnetic ordering temperature, exchange couplings and magnons", "method": {"name": "r²SCAN+U (U = 2.3 eV on Co) fit to collinear orders' energies, with a classical Monte Carlo", "program": "The DFT code and UppASD 6.0.2", "known_error": "On oxides and fluorides with a U it was mostly too low, and came within a quarter of the measured ordering temperature for 7 of 9 in our first test but only 1 of 11 in a second, where it gave 0.1 to 2 times the measured one, and it was far too high for a ferromagnetic iodide."}, "notes": ["These values belong to the calculated collinear order, which may well not be the real one, and another order would have others.", "The couplings are from the energies of collinear orders, with the relaxed crystal held. 15 runs were made, in cells of up to 28 atoms. The k-meshes have 32 to 64 points.", "The model leaves out anisotropy, which can hold a collinear order against a small gain.", "The Curie–Weiss temperature is much rougher than an ordering temperature, and can have the wrong sign where couplings compete.", "A coupling's neighbours are the number of such pairs that an atom of its first site has, on average.", "With the same couplings, quantum spins S would have mean-field and Curie–Weiss temperatures (S + 1)/S times as large as these classical ones.", "With a U the couplings and magnons may still be too strong. Classical spins order too low, which can hide that in the temperature.", "The remaining notes are on the crystal's structure and ground state.", "In our tests on oxides, the gap in r²SCAN with a U missed measured ones by 0.5 eV on average, and was about as often too wide as too narrow.", "r²SCAN+U can choose the wrong magnetic order, or give one to a crystal that really has none."], "caution": "Some of these results are doubtful; see the notes after them.", "values": {"neel_temperature_K": null, "mean_field_temperature_K": null, "curie_weiss_temperature_K": -39, "model_keeps_the_order": false, "magnon_bandwidth_meV": null, "mean_spins_with_what_they_induce_μB": {"Co": 3.0}, "chief_couplings": [{"pair": "Co–Co", "distance_Å": 2.9, "neighbours": 2, "spins": "opposed", "J_meV": -0.82}, {"pair": "Co–Co", "distance_Å": 5.12, "neighbours": 4, "spins": "parallel", "J_meV": 0.03}, {"pair": "Co–Co", "distance_Å": 5.79, "neighbours": 2, "spins": "parallel", "J_meV": -0.69}, {"pair": "Co–Co", "distance_Å": 5.89, "neighbours": 4, "spins": "opposed", "J_meV": -0.77}, {"pair": "Co–Co", "distance_Å": 5.89, "neighbours": 4, "spins": "opposed", "J_meV": -0.55}, {"pair": "Co–Co", "distance_Å": 5.94, "neighbours": 2, "spins": "parallel", "J_meV": -0.87}, {"pair": "Co–Co", "distance_Å": 6.6, "neighbours": 4, "spins": "opposed", "J_meV": -0.04}]}, "structure": {"cell": {"a": 5.794, "b": 5.936, "c": 8.355}, "sites": [["Co", "4c", 0.25, 0.25, 0.25], ["Ga", "4a", 0, 0, 0], ["Ga", "4e", 0, 0.25, 0.6345], ["O", "8h", 0, 0.0043, 0.235], ["O", "8i", 0.2349, 0.25, 0.9978]], "relaxed_in": "r²SCAN+U (U = 2.3 eV on Co)", "starting_structure": "a calculated one from the Alexandria database"}, "ground_state": {"method": "r²SCAN+U", "program": "dft", "energy_above_hull_meV_per_atom": 22, "magnetic_order": "antiferromagnetic"}, "notes_on_the_results": {"notes": ["They are fitted to E = −Σ J e·e over pairs of unit vectors, so a positive J favours parallel spins. There are 7 couplings, out to 6.6 Å, which take in those of longer bonds. The fit misses the energies by 0.01 meV per spin, where those energies span 7.1 meV per spin.", "All of one atom's couplings add up to: Co +4.09 meV. In such a sum each counts as positive where it favours this order. In the model, parallel spins lie 7.1 meV per spin above this order, with the structure held.", "Cooled in UppASD, the model ends in a spiral or canted state, 0.03 meV per spin below this order. That gain is 1.4% of the cooled state's energy. In that state the Co–Co pairs at 5.89 Å that are opposed in this order have a mean cosine of −0.87, and the Co–Co pairs at 5.94 Å that are parallel in this order have a mean cosine of +0.50.", "In a classical Monte Carlo (UppASD) the cooled state orders at 8.4 K, against 16 K in mean field. Since that state isn't the collinear order that was calculated, neither of its temperatures is given as a value.", "The remaining notes are on the crystal's structure and ground state.", "The crystal lies 22 meV per atom above another structure of this formula, one from the Materials Project in space group Fd-3m."]}, "run_times": {"this_property": ["r²SCAN+U single point, 5 runs (spin-polarised): from 15 s (14 atoms, 4×4×4 k-mesh) to 35 s (28 atoms, 36 k-points) on 4 vCPUs (AMD EPYC), summing to 2.0 min.", "r²SCAN+U single point, 10 runs (28 atoms, 32 k-points, spin-polarised): 8 to 18 s each on 16 vCPUs (AMD EPYC), summing to 2.2 min.", "UppASD, classical Heisenberg Monte Carlo temperature scan with the model's ground state (4 spins and 44 couplings per cell, supercells of some thousands of spins): 37 s on 16 vCPUs (AMD EPYC).", "Together these used 53 vCPU-minutes."]}}